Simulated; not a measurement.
{"formula": "Tl2AgGaF6", "space_group": "Fm-3m", "property": "band gap", "method": {"name": "HSE06, without phonons or spin–orbit coupling, but for the values that name the coupling", "program": "dft", "known_error": "In our tests on ten halides of Tl or Pb, HSE06 without spin–orbit coupling missed the measured gap by 0.3 eV on average, either way."}, "notes": ["The change that spin–orbit coupling makes to the gap is from HSE06 made self-consistent with it.", "In our tests on five halides of Tl or Pb, HSE06's gap with the coupling was 0.4 to 1.0 eV narrower than the measured one."], "structure": {"cell": {"a": 8.601}, "sites": [["Tl", "8c", 0.25, 0.25, 0.25], ["Ag", "4a", 0, 0, 0], ["Ga", "4b", 0.5, 0.5, 0.5], ["F", "24e", 0.2796, 0, 0]], "relaxed_in": "r²SCAN", "starting_structure": "a calculated one from the Alexandria database"}, "values": {"band_gap_eV": 4.57, "gap_type": "direct", "valence_top_at": "X", "conduction_bottom_at": "X", "least_direct_gap_eV": 4.57, "band_gap_with_spin_orbit_eV": 4.35, "least_direct_gap_with_spin_orbit_eV": 4.35}, "ground_state": {"method": "r²SCAN", "program": "dft", "energy_above_hull_meV_per_atom": 0, "band_gap_eV": 3.24, "band_gap_with_spin_orbit_eV": 3.02, "magnetic_order": "none"}, "run_times": {"this_property": ["HSE06 single point with band energies, 2 runs (10 atoms, 3×3×3 k-mesh): 7 s (bands at 1 k-point) and 8 s (bands at 3 k-points) on 16 vCPUs (Intel Xeon).", "HSE06+SOC single point with band energies (10 atoms, 3×3×3 k-mesh, bands at 1 k-point): 40 s on 16 vCPUs (Intel Xeon).", "Together these used 15 vCPU-minutes."]}}